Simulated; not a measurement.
{"formula": "Rb3UPu3S8", "space_group": "R-3m", "property": "magnetic ground state among collinear orders", "method": {"name": "r²SCAN+rVV10", "program": "dft", "known_error": "On compounds of Ce, Yb and the actinides in our tests, it told rightly whether a magnet has a net moment or is an antiferromagnet in 29 of 41, and gave moments to 30 of 43 that have no magnetic order."}, "notes": ["The moments are spins alone, and a site's is that within a sphere whose radius is about 0.4 of its atom's shortest bond.", "A label such as S1 counts that element's sites, in the structure's order.", "A partly filled 5f shell has several states in r²SCAN, and a calculation can end in one that is up to 0.1 eV per atom above the lowest, with another gap and another ranking of the magnetic orders.", "The moments on uranium and plutonium are the spins alone, without the orbital moment, which opposes the spin and is usually as large or larger. The real moments on uranium and plutonium, and their order, may be quite different, or they may vanish. With five 5f electrons plutonium's real moment is about 1 μB at most, and with six it is zero, so a larger spin here doesn't mean a larger real moment.", "r²SCAN puts the filled 5f levels of uranium and plutonium too high and the empty ones too low, so the real gap may be much wider than r²SCAN's."], "caution": "Some of these results are doubtful; see the notes after them.", "values": {"magnetic_order": "ferromagnetic", "kind_of_order_is_decided_in_this_method": false, "net_moment_μB_per_formula_unit": 17.0, "magnetisation_T": 0.44, "site_moments_μB": {"U": 1.94, "Pu": 4.74, "S1": -0.07, "S2": -0.07}}, "structure": {"cell": {"a": 8.241, "c": 22.958}, "sites": [["Rb", "9d", 0.5, 0, 0.5], ["U", "3a", 0, 0, 0], ["Pu", "9e", 0.5, 0, 0], ["S", "6c", 0, 0, 0.2689], ["S", "18h", 0.1619, 0.8381, 0.0629]], "relaxed_in": "r²SCAN+rVV10", "starting_structure": "a calculated one from the Alexandria database"}, "ground_state": {"method": "r²SCAN+rVV10", "program": "dft", "energy_above_hull_meV_per_atom": 6}, "notes_on_the_results": {"notes": ["Opposed spins lay about as low or lower in the rougher runs, and that order may not have been relaxed in the structure by which parallel spins then gained, so the kind of order isn't decided.", "By their coarse meshes of k-points, the list's energies can be several meV off.", "This is the lowest state found from nine collinear starts. The list's distances and energies, per U or Pu atom, are from rougher runs with fewer k-points, on the structure to which parallel spins first relaxed. With the two compared states relaxed and with the full k-points, the best other state lies 6.4 meV per U or Pu atom higher. The list leaves out further states, from +13.7 up. In the list, the state at 0 is a metal.", "Parallel spins gain 10.2 meV per U or Pu atom by a distortion that changes the crystal's symmetry, to which an opposed order led, and the comparison allows for that. Much of that gain may come from another filling of the f orbitals, and not from the atoms' moves.", "A distortion to a lower symmetry shifts atoms by up to 0.02 Å, which is averaged out in the structure that is given. Before that averaging, U has 6 S (4 at 2.71 and 2 at 2.75 Å).", "Its bands and formation energy have no values with spin–orbit coupling, since the further runs for that didn't find the crystal's gap again, even without the coupling.", "The sizes of their spin moments in μB with the coupling, and in brackets without it, are: U 1.79 (1.93), Pu 4.56 (4.74), net 16.43 (17.00) per formula unit."]}}